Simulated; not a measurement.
{"material": "amorphous SiO₂/largely crystalline HfO₂ with an oxide layer of 50% Li and 50% Lu", "family": "dipole layers between amorphous silica and largely crystalline hafnia", "design": {"dopant": "Li", "codopant": "Lu", "share": 50}, "added_cations_1e14_per_cm2": {"Li": 3.63, "Lu": 3.63}, "method": "Learned potentials made this structure. NEP89 quenched the two films, and PET-MAD relaxed them, and then, with every mass set to 25 u, melted the middle of the stack at 5000 K, held it at 3200 K for 4.5 ps, cooled it to 1400 K in 9 ps and then to 100 K, and relaxed it. r²SCAN at 500 eV (PAW, Γ point, dipole correction) then relaxed it for up to 12 steps, towards 0.12 eV/Å. Atoms tagged 0 stayed where the potentials put them, and those tagged 2 moved as one body. The undoped stacks' and crystalline oxides' values were calculated beforehand in the DFT code, with the same PAW files. A threshold shift is the vacuum step of a blank, which is the same stack with a layer of HfO₂, less this stack's.", "check_against_measurements": "This method missed its check: for six elements, differences between mean shifts were 0.32 V off, where 0.25 was allowed and predicting no change gives 0.44. That supports a large change's direction, and not its size. The other quantities are unchecked. No measured shift was compared for Li. No measured shift was compared for Lu.", "limits": "There is no silicon channel, gate metal or fixed charge, and the layer was put at the interface by hand. The potentials have no explicit long-range electrostatics. PET-MAD's energies favour large dipoles more than r²SCAN's do, so it probably exaggerates differences between layers. The slab's free faces can set its gap. The melt's height is fixed by an assumed volume for each oxide, which the added thickness mostly repeats.", "note": "This is one small glass. Its step scatters from glass to glass by 0.6 to 1.2 V, depending on the layer, so only the mean of many is a prediction. A state's shares are as the DFT code divides it among the atoms, and another division would give other shares.", "zero_of_the_shifts": "The blank only adds HfO₂ to HfO₂, which should shift nothing, yet its vacuum step lies 0.26 ± 0.05 V from that of the stack with no layer, for an unknown cause. So the zero of these shifts is unsure by about that much, and those from the blank were mostly more negative than the measured ones.", "threshold_shift_of_all_cells_V": {"mean": -0.632, "standard_error": 0.084, "cells": 128, "mean_from_the_stack_with_no_layer": -0.367}, "r2SCAN": {"vacuum_step_hafnia_less_silica_eV": -0.124, "slab_gap_eV": 4.1, "highest_filled_state_shares": {"O": 0.94, "Si": 0.0, "Hf": 0.05, "Lu": 0.0, "Li": 0.0}, "lowest_empty_state_shares": {"O": 0.68, "Si": 0.26, "Hf": 0.01, "Lu": 0.02, "Li": 0.03}, "threshold_shift_V": -0.609, "largest_force_left_eV_per_angstrom": 0.113, "dopants": {"Li": {"effective_coordination_number": 3.2, "oxygen_bond_angstrom": 1.987, "share_of_its_oxygens_on_Si": 0.5, "share_of_its_oxygens_on_Hf": 0.57}, "Lu": {"effective_coordination_number": 5.03, "oxygen_bond_angstrom": 2.196, "share_of_its_oxygens_on_Si": 0.47, "share_of_its_oxygens_on_Hf": 0.68}}, "Si_O_Si_bridges": 43, "oxygens_on_one_Si": 10, "O_O_bonds": 0}, "structure_from_the_learned_potentials": {"cell_angstrom": [10.5, 10.5, 28.0], "elements": "O O Si O O O O O O O Si O O O Si Si O O Si Si O O Si Si O O Si O Si Si O Si Si Si Si Si O Si Si O Si O Si O O O O O Si O O O O O O Si O O O O O O O Si O O Si O O O O O O Hf Hf Hf O O O Hf O O O O O Hf O O O Hf Hf Hf O O O Hf O O O O O Hf O O O O O O O Hf O O O O Hf O Hf O O Hf Hf O O O Hf O O O O O Hf O Hf Hf Hf Hf O Hf O O O Hf O Hf O Lu O O O Li Li O Li O Lu O O Li Lu Lu", "tags": "1010001011010010111101101000001110001111111110101111000010000010000101112211222121112211111212222121121221212212111112122111222222211112111222211111111111111111", "positions_angstrom": [[8.509, 8.82, 10.168], [10.096, 2.97, 6.2], [1.211, 9.492, 11.194], [10.276, 7.886, 8.323], [8.275, 9.634, 7.679], [0.673, 5.413, 7.441], [8.706, 5.288, 10.219], [6.567, 9.819, 5.534], [0.746, 5.919, 9.751], [0.856, 0.363, 11.946], [7.968, 6.648, 6.548], [7.758, 4.582, 12.833], [10.433, 0.871, 7.744], [6.603, 4.826, 8.54], [7.169, 6.072, 12.414], [10.237, 1.318, 6.189], [1.682, 2.59, 12.939], [10.41, 0.976, 14.206], [8.858, 0.626, 13.676], [1.215, 5.527, 14.536], [8.426, 7.992, 5.693], [3.787, 1.34, 11.102], [7.352, 3.034, 12.389], [3.906, 7.888, 8.098], [3.95, 6.801, 11.915], [9.047, 0.356, 5.565], [1.273, 0.52, 8.575], [5.052, 3.951, 6.719], [8.095, 9.594, 6.066], [8.754, 8.41, 8.631], [1.213, 4.177, 15.41], [4.09, 8.296, 11.342], [3.264, 2.324, 9.996], [2.573, 0.771, 6.035], [4.541, 2.48, 7.17], [5.128, 10.182, 6.2], [2.67, 9.064, 11.65], [1.7, 3.883, 11.977], [9.012, 8.538, 11.697], [8.334, 7.182, 12.214], [7.203, 4.702, 10.027], [5.163, 9.205, 12.175], [1.283, 1.077, 13.316], [2.921, 3.783, 10.824], [1.932, 5.121, 13.01], [2.347, 10.496, 7.471], [6.035, 2.406, 13.132], [4.578, 6.407, 7.95], [10.159, 4.658, 9.9], [0.288, 3.86, 11.153], [6.34, 5.719, 10.997], [7.113, 3.228, 10.752], [7.896, 7.128, 8.118], [5.435, 1.147, 6.882], [3.135, 2.264, 6.374], [9.962, 4.317, 7.162], [8.688, 9.782, 12.709], [4.354, 2.448, 8.776], [2.32, 7.533, 7.86], [6.473, 6.124, 6.191], [8.878, 5.3, 6.438], [1.109, 0.936, 5.354], [4.178, 8.291, 9.668], [0.96, 6.769, 8.335], [9.624, 3.639, 8.608], [4.681, 8.892, 7.085], [5.628, 5.337, 7.342], [1.849, 1.851, 9.319], [3.78, 10.468, 5.276], [0.125, 8.374, 11.621], [1.95, 9.188, 16.444], [1.071, 9.824, 9.624], [5.611, 5.649, 20.714], [6.866, 2.147, 22.295], [5.868, 2.635, 15.276], [8.378, 3.738, 17.246], [8.334, 5.651, 20.9], [5.612, 2.148, 20.713], [5.574, 0.398, 22.67], [3.334, 7.62, 16.912], [5.572, 7.404, 22.67], [1.888, 1.843, 16.646], [9.698, 9.16, 17.044], [9.354, 5.597, 17.157], [0.319, 3.9, 22.662], [9.45, 7.399, 21.188], [6.812, 7.18, 18.457], [9.721, 7.418, 19.065], [6.814, 4.135, 18.384], [3.215, 0.377, 16.207], [8.354, 0.367, 17.32], [6.868, 9.146, 22.295], [7.023, 0.382, 18.858], [3.086, 2.15, 20.909], [5.615, 9.144, 20.712], [9.449, 3.899, 21.187], [0.32, 0.399, 22.662], [7.035, 1.988, 17.008], [8.336, 9.148, 20.901], [4.418, 3.821, 19.11], [4.347, 9.427, 17.161], [4.198, 7.402, 21.2], [4.121, 5.691, 17.141], [8.016, 7.398, 22.718], [2.761, 3.9, 22.722], [4.342, 7.516, 18.99], [5.573, 3.902, 22.67], [2.374, 6.524, 15.188], [8.014, 3.899, 22.714], [1.611, 9.148, 22.295], [9.621, 3.842, 19.07], [0.319, 7.399, 22.662], [4.633, 7.738, 15.28], [1.565, 3.96, 18.33], [5.432, 5.632, 18.642], [4.479, 2.184, 16.906], [0.681, 1.999, 18.502], [0.362, 5.643, 20.706], [4.492, 4.036, 14.917], [1.612, 5.647, 22.294], [6.868, 5.649, 22.295], [1.721, 0.287, 18.67], [4.539, 0.465, 19.138], [7.912, 7.266, 15.462], [9.449, 0.4, 21.189], [3.084, 9.152, 20.909], [2.76, 0.4, 22.724], [3.085, 5.651, 20.908], [0.359, 2.147, 20.707], [8.015, 0.398, 22.717], [4.2, 0.4, 21.201], [9.7, 0.397, 18.97], [8.413, 7.521, 17.319], [0.669, 9.125, 18.458], [5.72, 9.254, 18.613], [4.201, 3.902, 21.198], [1.592, 7.183, 18.096], [5.652, 2.102, 18.623], [10.406, 6.387, 14.422], [0.361, 9.145, 20.707], [8.332, 2.148, 20.901], [1.613, 2.149, 22.294], [2.758, 7.4, 22.723], [0.349, 5.562, 18.615], [7.068, 9.233, 16.963], [6.493, 8.621, 14.854], [4.98, 0.65, 14.962], [2.558, 0.45, 14.091], [7.979, 0.312, 14.978], [0.711, 8.014, 15.261], [8.706, 5.682, 14.838], [6.21, 6.653, 13.522], [0.423, 2.463, 15.577], [9.677, 2.107, 17.021], [3.01, 3.83, 16.695], [7.505, 3.916, 15.457], [8.51, 1.95, 12.757], [4.282, 5.494, 10.705], [4.513, 0.59, 12.866], [4.211, 6.072, 14.012]]}, "structure_after_r2SCAN": {"cell_angstrom": [10.5, 10.5, 28.0], "elements": "O O Si O O O O O O O Si O O O Si Si O O Si Si O O Si Si O O Si O Si Si O Si Si Si Si Si O Si Si O Si O Si O O O O O Si O O O O O O Si O O O O O O O Si O O Si O O O O O O Hf Hf Hf O O O Hf O O O O O Hf O O O Hf Hf Hf O O O Hf O O O O O Hf O O O O O O O Hf O O O O Hf O Hf O O Hf Hf O O O Hf O O O O O Hf O Hf Hf Hf Hf O Hf O O O Hf O Hf O Lu O O O Li Li O Li O Lu O O Li Lu Lu", "tags": "1010001011010010111101101000001110001111111110101111000010000010000101112211222121112211111212222121121221212212111112122111222222211112111222211111111111111111", "positions_angstrom": [[8.475, 8.827, 10.15], [10.096, 2.97, 6.2], [1.136, 9.475, 11.176], [10.276, 7.886, 8.323], [8.275, 9.634, 7.679], [0.673, 5.413, 7.441], [8.68, 5.302, 10.208], [6.567, 9.819, 5.534], [0.725, 5.917, 9.747], [0.74, 0.367, 11.863], [7.968, 6.648, 6.548], [7.62, 4.577, 12.742], [10.433, 0.871, 7.744], [6.603, 4.826, 8.54], [7.008, 6.066, 12.371], [10.237, 1.318, 6.189], [1.622, 2.564, 12.892], [10.24, 1.021, 14.108], [8.701, 0.651, 13.58], [0.96, 5.565, 14.376], [8.426, 7.992, 5.693], [3.706, 1.261, 11.002], [7.202, 3.027, 12.308], [3.906, 7.888, 8.098], [3.766, 6.729, 11.791], [9.047, 0.356, 5.565], [1.273, 0.52, 8.575], [5.052, 3.951, 6.719], [8.095, 9.594, 6.066], [8.754, 8.41, 8.631], [0.964, 4.25, 15.298], [3.995, 8.232, 11.312], [3.228, 2.317, 9.958], [2.573, 0.771, 6.035], [4.541, 2.48, 7.17], [5.128, 10.182, 6.2], [2.617, 9.087, 11.643], [1.639, 3.854, 11.927], [8.93, 8.522, 11.686], [8.138, 7.218, 12.178], [7.177, 4.714, 10.021], [5.089, 9.077, 12.199], [1.12, 1.078, 13.245], [2.886, 3.755, 10.8], [1.802, 5.118, 12.922], [2.347, 10.496, 7.471], [5.861, 2.382, 12.98], [4.578, 6.407, 7.95], [10.127, 4.663, 9.89], [0.235, 3.81, 11.107], [6.256, 5.737, 10.915], [7.035, 3.226, 10.671], [7.896, 7.128, 8.118], [5.435, 1.147, 6.882], [3.135, 2.264, 6.374], [9.962, 4.317, 7.162], [8.61, 9.789, 12.654], [4.354, 2.448, 8.776], [2.32, 7.533, 7.86], [6.473, 6.124, 6.191], [8.878, 5.3, 6.438], [1.109, 0.936, 5.354], [4.153, 8.326, 9.653], [0.96, 6.769, 8.335], [9.624, 3.639, 8.608], [4.681, 8.892, 7.085], [5.628, 5.337, 7.342], [1.813, 1.885, 9.264], [3.78, 10.468, 5.276], [0.053, 8.352, 11.614], [1.602, 9.195, 16.292], [1.067, 9.806, 9.6], [5.197, 5.622, 20.456], [6.452, 2.12, 22.037], [5.584, 2.598, 15.09], [8.019, 3.711, 17.045], [7.92, 5.624, 20.642], [5.198, 2.121, 20.455], [5.16, 0.372, 22.412], [2.982, 7.61, 16.708], [5.158, 7.377, 22.411], [1.563, 1.829, 16.48], [9.365, 9.134, 16.787], [8.989, 5.571, 16.884], [-0.095, 3.873, 22.403], [9.036, 7.373, 20.93], [6.429, 7.155, 18.191], [9.334, 7.392, 18.809], [6.428, 4.116, 18.151], [2.913, 0.368, 16.088], [8.02, 0.344, 17.08], [6.454, 9.119, 22.037], [6.65, 0.342, 18.626], [2.672, 2.124, 20.651], [5.201, 9.118, 20.454], [9.035, 3.873, 20.929], [-0.094, 0.372, 22.404], [6.714, 1.975, 16.822], [7.922, 9.122, 20.643], [4.001, 3.795, 18.813], [4.021, 9.388, 16.945], [3.784, 7.376, 20.941], [3.803, 5.68, 16.846], [7.602, 7.371, 22.46], [2.347, 3.873, 22.463], [3.951, 7.475, 18.743], [5.159, 3.875, 22.412], [2.052, 6.638, 14.981], [7.6, 3.873, 22.456], [1.197, 9.122, 22.037], [9.213, 3.837, 18.828], [-0.095, 7.373, 22.404], [4.355, 7.719, 15.115], [1.175, 3.932, 18.162], [5.068, 5.612, 18.391], [4.156, 2.119, 16.684], [0.311, 1.971, 18.293], [-0.052, 5.617, 20.447], [4.174, 3.95, 14.739], [1.198, 5.62, 22.036], [6.454, 5.623, 22.037], [1.344, 0.263, 18.488], [4.148, 0.443, 18.872], [7.654, 7.287, 15.203], [9.035, 0.374, 20.931], [2.67, 9.125, 20.651], [2.346, 0.373, 22.466], [2.671, 5.624, 20.65], [-0.055, 2.121, 20.449], [7.601, 0.371, 22.458], [3.786, 0.374, 20.942], [9.324, 0.367, 18.725], [8.059, 7.515, 17.074], [0.308, 9.102, 18.228], [5.383, 9.215, 18.376], [3.787, 3.875, 20.94], [1.213, 7.138, 17.856], [5.301, 2.054, 18.399], [10.124, 6.361, 14.161], [-0.053, 9.118, 20.449], [7.918, 2.122, 20.643], [1.199, 2.122, 22.035], [2.344, 7.373, 22.464], [-0.028, 5.541, 18.364], [6.738, 9.208, 16.73], [6.162, 8.604, 14.604], [4.807, 0.572, 14.82], [2.353, 0.374, 14.005], [7.772, 0.377, 14.842], [0.357, 8.027, 15.102], [8.492, 5.658, 14.767], [5.944, 6.56, 13.414], [0.142, 2.543, 15.429], [9.343, 2.103, 16.792], [2.72, 3.782, 16.626], [7.177, 3.889, 15.241], [8.37, 1.954, 12.645], [4.235, 5.409, 10.646], [4.306, 0.465, 12.782], [3.939, 5.996, 13.938]]}, "run_times": ["melt and quench of 2 cells with the learned potential PET-MAD, 64 runs (160 atoms): 1,886 to 5,383 s each on 4 vCPUs (AMD EPYC, Intel Xeon).", "r²SCAN relaxation, 128 runs (160 atoms): 102 to 1,441 s each on 16 vCPUs (AMD EPYC, Intel Xeon).", "HSE06 single point, 4 runs (160 atoms): 375 to 519 s each on 16 vCPUs (AMD EPYC)."]}